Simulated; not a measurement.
{"formula": "ScCr2VO6", "space_group": "R3", "property": "band gap", "method": {"name": "HSE06, without phonons or spin–orbit coupling", "program": "dft", "known_error": "In our tests on 44 magnetic insulators of 3d metals, HSE06 missed the measured gap, mostly an edge of absorption, by 0.7 eV on average, and was usually too wide."}, "notes": ["HSE06's band edges were sought on its k-mesh, at points where the ground state's bands lie at or near their edges, and where its own levels pointed to a narrower gap. So a place that symmetry doesn't fix is usually taken from those bands, and is only rough.", "Excitations within a partly filled d shell can absorb light far below this gap.", "Coordinates of k are in the reciprocal axes of the conventional cell.", "The remaining notes are on the crystal's structure and ground state.", "r²SCAN+U can choose the wrong magnetic order, or give one to a crystal that really has none."], "values": {"band_gap_eV": 3.11, "gap_type": "direct", "valence_top_at": "near k = (0.33, 0.25, 0.81)", "conduction_bottom_at": "near k = (0.33, 0.25, 0.81)", "least_direct_gap_eV": 3.11, "sizes_of_the_largest_moments_within_atomic_spheres_μB": {"Cr": 2.44, "V": 1.54}}, "structure": {"cell": {"a": 5.085, "c": 13.76}, "sites": [["Sc", "3a", 0, 0, 0], ["Cr", "3a", 0, 0, 0.2044], ["Cr", "3a", 0, 0, 0.7087], ["V", "3a", 0, 0, 0.5074], ["O", "9b", 0.031, 0.353, 0.7785], ["O", "9b", 0.0475, 0.6888, 0.2761]], "relaxed_in": "r²SCAN+U (U = 1 eV on Cr and 1 eV on V)", "starting_structure": "a calculated one from the Alexandria database"}, "ground_state": {"method": "r²SCAN+U", "program": "dft", "energy_above_hull_meV_per_atom": 32, "band_gap_eV": 1.58, "magnetic_order": "ferrimagnetic"}, "notes_on_the_results": {"notes": ["Both edges belong to the majority spin.", "The valence bands are as high at a point near k = (0.25, 0.25, 0.75), to within 0.01 eV.", "The conduction bands are as low at a point near k = (0.32, 0.25, 0.45), to within 0.01 eV."]}, "run_times": {"this_property": ["HSE06 single point with band energies (10 atoms, 4×4×4 k-mesh, bands at 3 k-points, spin-polarised): 46 s on 16 vCPUs (AMD EPYC)."]}}